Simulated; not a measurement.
{"formula": "Tl2CaNpS4", "space_group": "P2/m", "property": "Bader charges", "method": {"name": "r²SCAN+rVV10, with Bader's analysis of the density", "program": "our DFT code", "known_error": "In our tests on over 100 crystals, our DFT code's and VASP's mean charges of an element differed by 0.01 e in the median, and by about 0.3 e at most, in perchlorates, where our DFT code's match a calculation with all the electrons."}, "notes": ["A Bader charge is not an oxidation state: in a salt it's usually smaller, and in an alloy it also counts how the atoms share the space.", "Our own script averages the atoms' charges, and gives any maximum of the density on a bond between two like atoms of a non-metal or metalloid to those atoms.", "The values leave out spin–orbit coupling.", "The remaining notes are on the crystal's structure and ground state.", "A partly filled 5f shell has several states in r²SCAN, and a calculation can end in one that is up to 0.1 eV per atom above the lowest, with another gap and another ranking of the magnetic orders.", "The ground state's moments on neptunium are the spins alone, without the orbital moments that spin–orbit coupling brings. The real moments on neptunium, and their order, may be quite different, or they may vanish.", "r²SCAN puts the filled 5f levels of neptunium too high and the empty ones too low, so the real gap may be much wider than r²SCAN's.", "r²SCAN+rVV10 can choose the wrong magnetic order, or give one to a crystal that really has none."], "values": {"mean_charges_e": {"Tl": 0.6, "Ca": 1.51, "Np": 2.02, "S": -1.18}, "mean_basin_volumes_Å3": {"Tl": 29.9, "Ca": 13.3, "Np": 19.3, "S": 29.4}}, "structure": {"cell": {"a": 6.965, "b": 4.068, "c": 7.765, "beta": 107.36}, "sites": [["Tl", "1a", 0, 0, 0], ["Tl", "1e", 0.5, 0.5, 0], ["Ca", "1f", 0, 0.5, 0.5], ["Np", "1g", 0.5, 0, 0.5], ["S", "2m", 0.2504, 0, 0.7004], ["S", "2n", 0.2775, 0.5, 0.2991]], "relaxed_in": "r²SCAN+rVV10", "starting_structure": "a calculated one from the Alexandria database"}, "ground_state": {"method": "r²SCAN+rVV10", "program": "our DFT code", "energy_above_hull_meV_per_atom": 16, "magnetic_order": "antiferromagnetic"}, "run_times": {"this_property": ["Our DFT code, r²SCAN+rVV10 single point with Bader charges (16 atoms, 100 k-points, spin-polarised): 60 s on 16 vCPUs (AMD EPYC)."]}}